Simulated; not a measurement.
{"formula": "LiInSnO4", "space_group": "Imma", "property": "band gap", "method": {"name": "HSE06, without phonons or spin–orbit coupling, but for the values that name the coupling", "program": "dft", "known_error": "In our tests on 31 oxides and halides of Zn, Cd, Ga, In, Ge, Sn or Sb, HSE06's gap was nearly always narrower than the measured one, by 0.55 eV on average."}, "notes": ["The change that spin–orbit coupling makes to the gap is from HSE06 made self-consistent with it.", "Coordinates of k are in the reciprocal axes of the conventional cell."], "values": {"band_gap_eV": 3.87, "gap_type": "indirect, but nearly direct", "valence_top_at": "zone-boundary point k = (0.5, 0, 0.5)", "conduction_bottom_at": "Γ", "least_direct_gap_eV": 3.89, "least_direct_gap_at": "Γ", "band_gap_with_spin_orbit_eV": 3.87, "least_direct_gap_with_spin_orbit_eV": 3.89}, "structure": {"cell": {"a": 6.255, "b": 6.363, "c": 8.957}, "sites": [["Li", "4e", 0, 0.25, 0.6116], ["In", "4a", 0, 0, 0], ["Sn", "4c", 0.25, 0.25, 0.25], ["O", "8h", 0, 0.0292, 0.2453], ["O", "8i", 0.2346, 0.25, 0.0195]], "relaxed_in": "r²SCAN", "starting_structure": "a calculated one from the Alexandria database"}, "ground_state": {"method": "r²SCAN", "program": "dft", "energy_above_hull_meV_per_atom": 29, "band_gap_eV": 2.89, "band_gap_with_spin_orbit_eV": 2.89, "magnetic_order": "none"}, "run_times": {"this_property": ["HSE06 single point (14 atoms, 4×4×4 k-mesh): 13 s on 16 vCPUs (Intel Xeon).", "HSE06 single point with band energies (14 atoms, 3×3×3 k-mesh, bands at 1 k-point): 6 s on 16 vCPUs (Intel Xeon).", "HSE06+SOC single point with band energies (14 atoms, 3×3×3 k-mesh, bands at 1 k-point): 54 s on 16 vCPUs (Intel Xeon).", "Together these used 19 vCPU-minutes."]}}